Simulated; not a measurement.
{"material": "amorphous Ta₅₁Si₃₅Hf₁₄ oxide", "nominal_atomic_percent": {"Hf": 4.3, "O": 69.28, "Si": 10.75, "Ta": 15.67}, "how_its_cells_were_made": "The learned potential PET-MAD-S 1.6 cooled 6 melts of about 102 atoms (starting temperature 4300 to 4500 K) at 95 to 99 K/ps, with its pressure corrected to DFT's, to 45% of their starting temperature, and then to 300 K in a few ps. VASP, in r²SCAN+rVV10 without spin, then relaxed each glass's atoms and volume at 0 K. Springs kept the hot anions from pairing. So fast a quench leaves more disorder than a real glass has, and the composition may really crystallise or unmix.", "cell": "Number 4 of 6. One cell's values scatter about the glass's.", "atoms_in_the_cell": {"Hf": 4, "O": 70, "Si": 11, "Ta": 16}, "structure": {"method": "A learned potential's quench, last relaxed in r²SCAN+rVV10 by our DFT code.", "cubic_cell_side_angstrom": 11.465, "positions_angstrom": {"Hf": [[2.97, 3.74, 6.73], [8.78, 5.13, 2.18], [8.31, 7.48, 0.5], [1.95, 10.52, 0.71]], "O": [[3.08, 0.66, 1.27], [6.23, 7.37, 2.82], [6.65, 1.21, 7.24], [8.72, 6.39, 9.1], [6.18, 10.92, 0.19], [0.52, 1.69, 1.53], [1.18, 8.75, 11.28], [9.84, 5.0, 3.9], [1.22, 8.4, 6.27], [11.32, 0.55, 5.43], [3.65, 4.83, 8.83], [6.09, 7.3, 7.19], [2.92, 3.32, 1.61], [6.24, 8.14, 0.04], [8.47, 9.51, 1.07], [7.14, 5.82, 0.87], [2.02, 6.27, 10.33], [7.68, 4.31, 7.5], [6.65, 9.99, 2.9], [2.07, 4.81, 5.26], [8.74, 1.31, 5.54], [7.45, 3.81, 2.85], [11.34, 10.51, 1.07], [3.04, 3.09, 10.36], [8.42, 4.07, 10.04], [0.09, 6.25, 5.56], [5.8, 3.0, 8.97], [6.62, 9.35, 8.97], [8.13, 10.62, 6.77], [0.78, 3.63, 11.21], [9.11, 1.28, 8.12], [11.19, 5.01, 9.53], [6.9, 8.64, 5.1], [0.57, 3.69, 3.22], [0.26, 10.42, 7.52], [10.14, 1.86, 3.42], [2.86, 11.38, 7.23], [1.94, 2.15, 6.15], [0.25, 1.49, 8.32], [2.34, 9.67, 2.47], [5.05, 2.57, 3.08], [1.97, 8.76, 8.65], [4.39, 2.19, 6.99], [4.81, 11.23, 9.32], [3.6, 9.56, 11.07], [8.91, 0.41, 0.68], [5.27, 3.17, 0.47], [2.42, 7.38, 3.84], [4.97, 4.66, 6.69], [10.67, 3.07, 5.76], [4.41, 7.81, 9.36], [3.24, 6.66, 6.91], [4.58, 5.66, 11.21], [5.43, 10.27, 6.75], [6.59, 2.82, 5.11], [4.49, 8.93, 3.9], [1.54, 0.54, 10.76], [8.92, 7.12, 2.27], [10.07, 3.57, 1.41], [7.17, 1.19, 2.79], [10.2, 2.25, 10.32], [1.44, 4.04, 7.93], [8.66, 8.35, 7.6], [6.2, 5.49, 9.26], [10.28, 11.14, 9.79], [3.8, 7.66, 1.61], [11.04, 7.89, 8.39], [9.61, 5.74, 0.27], [9.41, 8.54, 10.37], [4.79, 5.03, 2.35]], "Si": [[3.26, 8.47, 2.93], [8.19, 0.72, 6.94], [10.34, 1.18, 9.16], [0.65, 8.9, 7.69], [10.22, 1.66, 5.02], [7.78, 5.06, 8.96], [6.09, 8.7, 3.71], [4.46, 3.49, 1.9], [11.07, 2.68, 2.36], [9.48, 7.82, 8.86], [6.63, 2.59, 3.47]], "Ta": [[6.19, 3.22, 6.93], [7.03, 9.07, 6.95], [5.34, 6.48, 1.3], [4.77, 6.43, 8.08], [9.9, 10.4, 0.02], [4.87, 3.96, 10.25], [11.36, 4.52, 4.78], [2.06, 1.99, 0.4], [2.51, 8.08, 10.26], [1.65, 4.52, 9.72], [10.21, 4.12, 10.84], [5.49, 9.56, 10.41], [1.09, 0.64, 6.89], [7.35, 11.15, 1.61], [1.91, 6.81, 5.53], [4.68, 0.27, 7.58]]}}, "density": {"method": "The volume that VASP's r²SCAN+rVV10 gave after the learned potential's quench.", "known_error": "It was 4% from the measured density (root mean square) in 45 oxide glasses and dense films.", "g_per_cm3": 5.55}, "thermal_conductivity": {"method": "Calculated by the harmonic theory of Allen and Feldman, in r²SCAN+rVV10 without spin, by our plane-wave PAW DFT code. That relaxed the cell's atoms again at its volume, to 0.003 eV/Å, and found its force constants by perturbation theory, at 500 eV and Γ. They were interpolated to 4×4×4 wavevectors, with the long-ranged forces of the Born charges. A mode's diffusivity sums its couplings to the others by the heat flux, and we gave that sum's delta function a Gaussian's standard deviation of 1.2 meV, which is four spacings of the lower half of the modes. The modes have Bose–Einstein statistics, and the structure is frozen at every temperature. Anharmonicity, the long free paths of sound waves, any electrons' heat and a film's interfaces are left out.", "known_error": "It usually reads low, and it failed its check on films. For about 55 bulk oxide glasses at room temperature, it gave a median 0.8 of the measured value, and 0.65 to 1.1 for eight in ten. About a quarter of those were measured as diffusivities, which we multiplied by our own heat capacities. For 19 oxide and nitride films the median was 0.8 too, but that range was 0.5 to 1.6, and it predicted the changes between one laboratory's films no better than assuming none. In–Zn and In–Ga–Zn oxides read 0.45 to 0.75, and no oxide of Hf or Zr could be checked. Other temperatures are nearly unchecked, and the cold values can be much lower still, as Si₃N₄'s was at 100 K.", "at_300_k_w_per_m_k": 0.568, "along_x_y_and_z_at_300_k_w_per_m_k": [0.576, 0.598, 0.531], "by_temperature_w_per_m_k": {"100 K": 0.307, "150 K": 0.404, "200 K": 0.474, "250 K": 0.527, "300 K": 0.568, "400 K": 0.626, "500 K": 0.662, "600 K": 0.685}}, "dielectric_response": {"method": "Perturbation theory in r²SCAN+rVV10 by our DFT code, on a shifted 2×2×2 mesh, with the ions' part from the harmonic modes at Γ. One soft mode can dominate that part in a cell.", "known_error": "These weren't themselves checked against measurements. In 356 oxide cells both constants were a median 2% above those of a method in VASP, whose static constant erred by about 25% against measured oxides. That one was 1.6 to 1.8 times too high for five of nine films with much La or Zr, and only 0.4 to 0.6 of the four highest measured constants, those of Nb₂O₅, SrTa₂O₆, LaLuO₃ and a bismuth borate.", "electronic_dielectric_constant": 3.24, "static_dielectric_constant": 9.6, "mean_born_charges_e": {"Hf": 4.71, "O": -2.11, "Si": 3.85, "Ta": 5.42}}, "run_times": ["r²SCAN+rVV10 relaxation, perturbation theory with a field and Allen–Feldman sums in our DFT code (101 atoms): 820 s on 16 vCPUs (AMD EPYC)."]}